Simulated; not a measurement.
{"formula": "Fr2KGdF6", "space_group": "P-1", "property": "band gap", "method": {"name": "HSE06, without phonons or spin–orbit coupling, but for the values that name the coupling", "program": "dft", "known_error": "In our tests on 19 halides to which it gave over 6 eV, HSE06 was 2 eV narrower than the measured gap on average."}, "notes": ["That is with the moments along c, and is only an estimate, since a magnet's band edges may be other states in the two methods.", "The remaining notes are on the crystal's structure and ground state.", "The crystal's structure is within 0.1 Å of space group I4/m.", "Nearly all the compounds of Fr from which the hull is built are copies of like elements' compounds, so a missing competing phase is likelier than usual.", "r²SCAN can choose the wrong magnetic order, or give one to a crystal that really has none."], "caution": "The crystal's structure or ground state is in some doubt; see the notes after the results.", "structure": {"cell": {"a": 6.766, "b": 6.766, "c": 6.773, "alpha": 60.06, "beta": 60.07, "gamma": 90}, "sites": [["Fr", "2i", 0.2499, 0.7499, 0.5], ["K", "1a", 0, 0, 0], ["Gd", "1e", 0.5, 0.5, 0], ["F", "2i", 0.2515, 0.2862, 1.0005], ["F", "2i", 0.2672, 0.272, 0.4618], ["F", "2i", 0.2888, 0.7506, 0.9953]], "relaxed_in": "r²SCAN", "starting_structure": "a guess, made by putting other elements into another crystal's structure, with its cell estimated from like compounds, by learned potentials and a fit to DFT's volumes"}, "values": {"band_gap_eV": 7.89, "gap_type": "direct", "valence_top_at": "Γ", "conduction_bottom_at": "Γ", "least_direct_gap_eV": 7.89, "band_gap_with_spin_orbit_eV": 7.71}, "ground_state": {"method": "r²SCAN", "program": "dft", "energy_above_hull_meV_per_atom": 0, "band_gap_eV": 6.14, "band_gap_with_spin_orbit_eV": 5.97, "magnetic_order": "ferromagnetic", "kind_of_order_is_decided_in_this_method": false}, "notes_on_the_results": {"notes": ["Both edges belong to the majority spin.", "The gap with spin–orbit coupling is HSE06's, less the 0.18 eV that the coupling takes from the gap in r²SCAN on this structure.", "The remaining notes are on the crystal's structure and ground state.", "The magnetic order is undecided, since the lowest states are too close to rank with confidence."]}, "run_times": {"this_property": ["HSE06 single point with band energies (10 atoms, 3×3×3 k-mesh, bands at 7 k-points, spin-polarised): 34 s on 16 vCPUs (Intel Xeon)."]}}